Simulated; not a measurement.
{"material": "amorphous Si₄₉H₂₀N₁₈C₁₃ at 1.963 g/cm³", "family": "covalent amorphous films", "design": {"base": "Si", "second": "H", "second_percent": 20, "third": "N", "third_percent": 18, "fourth": "C", "fourth_percent": 13, "packing": 79}, "nominal_atomic_percent": {"C": 13.0, "H": 20.0, "N": 18.0, "Si": 49.0}, "method": "One cell of this glass, which learned potentials quenched from the melt and DFT then relaxed. One cell's values scatter about the glass's. Springs hindered gas molecules from forming while it was hot, and where there is Si they also hinder any O from bonding to C or H. The density is an input. So fast a quench leaves far more dangling bonds than a real film has, and the composition may really crystallise or unmix. VASP then calculated the cells in r²SCAN+rVV10 at one k-point, without spin. A cell counts as relaxed if no force is over 0.15 eV/Å. A learned potential proposes how the ions follow a strain or a field, and directions in which it slides are pinned. That can leave one cell's modulus a fifth too high. The moduli are Voigt's averages, an upper bound. Neighbours are counted within 0.4 Å of the sum of their covalent radii but not across four-membered rings, and their means are over the atoms other than hydrogen. The mean bond length averages each kind of bond's median, and leaves out bonds to hydrogen. The formation energy is from the elements' crystals and molecules, whose runs had their own cutoff and k-meshes, with no correction. The electrons' responses are plain r²SCAN's. The spectrum is of independent electrons on a finer mesh, with the empty bands raised by HSE06's shift. The index is at 633 nm, from ε∞ in a finite field, with that spectrum's dispersion. A defect's absorption can pull a cell's index below √ε∞.", "check_against_measurements": {"summary": "Against measurements on deposited films, at their measured densities, this method's mean error, and its root-mean-square error in a change, were: Young's modulus 15% high and 31% (9 cases, and 4 with no value); index 31% high and 76% (10 cases, and 7 with no value); dielectric constant κ 4% low and 23% (13 cases, and 1 with no value). Over amorphous materials of all sorts, they were 1% high and 2% for 50 bond lengths, and 1% high and 13% for 53 coordination numbers. The index did no better than predicting no change. No formation energy or thermal conductivity was compared.", "properties": {"Young's modulus": {"bar": "missed, with an error in a change of 31%, against a bar of 22% and 143% for predicting no change", "least_change_taken_as_resolved": "37%"}, "dielectric constant κ": {"bar": "missed, with an error in a change of 23%, against a bar of 15% and 40% for predicting no change", "least_change_taken_as_resolved": "27%"}, "mean bond length": {"bar": "missed, with an error in a change of 2.7% among films, against a bar of 2% and 22% for predicting no change", "least_change_taken_as_resolved": "4%"}, "mean coordination number": {"bar": "missed, with an error in a change of 13% (15% among films), against a bar of 10% and 69% for predicting no change", "least_change_taken_as_resolved": "17%"}}, "failed": {"refractive index": "an error in a change of 76%, against a bar of 3.5% and 18% for predicting no change"}}, "atoms_in_the_cell": {"C": 15, "H": 23, "N": 21, "Si": 56}, "density_g_per_cm3": 1.963, "youngs_modulus_gpa": 78.791, "mean_coordination": 3.685, "mean_bond_length_angstrom": 1.963, "formation_energy_ev_per_atom": -0.158, "pressure_gpa": -3.366, "bulk_modulus_gpa": 38.165, "shear_modulus_gpa": 34.081, "hse06_gap_between_levels_at_gamma_ev": 0.304, "failures": ["It gave no response to a field. Its gap in r²SCAN is under 0.25 eV, which is too narrow for a finite field."], "structure_from_the_learned_potential": {"cubic_cell_side_angstrom": 12.054, "positions_angstrom": {"C": [[1.864, 3.611, 2.984], [1.59, 6.781, 6.749], [3.04, 10.565, 2.616], [11.811, 5.523, 1.694], [4.632, 4.097, 4.239], [6.427, 9.514, 12.051], [9.58, 11.036, 6.631], [6.09, 10.903, 2.767], [10.373, 7.892, 1.461], [4.885, 8.024, 2.179], [4.142, 7.468, 7.548], [8.937, 10.886, 1.325], [11.429, 8.634, 6.523], [10.306, 9.83, 3.861], [6.158, 6.947, 4.845]], "H": [[5.882, 2.263, 0.15], [4.409, 10.517, 10.471], [8.855, 5.344, 1.251], [11.688, 12.031, 8.059], [1.298, 2.803, 5.618], [6.243, 1.825, 4.14], [10.909, 1.385, 6.257], [2.432, 7.0, 11.5], [2.173, 7.864, 9.255], [0.704, 10.561, 1.09], [4.08, 11.078, 8.254], [6.253, 5.688, 2.13], [3.037, 11.284, 5.241], [7.911, 5.997, 6.806], [5.639, 11.492, 5.483], [11.056, 3.411, 6.962], [1.358, 9.145, 11.226], [2.169, 11.221, 9.734], [11.827, 7.043, 8.777], [2.137, 0.333, 7.612], [3.308, 4.738, 11.022], [8.895, 9.667, 10.866], [10.534, 9.793, 8.896]], "N": [[8.354, 12.052, 4.139], [3.742, 5.334, 1.618], [12.045, 7.137, 4.233], [7.829, 8.545, 2.645], [4.582, 9.243, 4.727], [4.587, 0.025, 0.586], [1.919, 9.785, 7.53], [1.782, 9.04, 4.891], [9.187, 7.431, 4.934], [0.227, 11.254, 5.619], [10.482, 5.953, 6.848], [11.524, 4.41, 4.636], [3.966, 1.265, 3.084], [3.07, 6.628, 4.075], [7.917, 1.523, 2.261], [8.744, 8.379, 7.507], [4.356, 1.507, 10.235], [3.403, 2.613, 0.702], [1.407, 0.916, 1.797], [5.592, 6.566, 11.819], [7.467, 9.611, 5.164]], "Si": [[8.032, 10.514, 11.727], [3.162, 5.826, 7.284], [4.826, 2.227, 4.252], [10.778, 8.248, 4.79], [0.769, 4.029, 1.365], [11.867, 6.955, 7.294], [4.901, 2.102, 6.792], [5.962, 7.925, 11.01], [11.108, 1.459, 3.569], [8.983, 10.691, 4.931], [6.361, 9.168, 1.869], [10.122, 0.207, 0.406], [7.692, 7.997, 4.288], [2.605, 11.18, 8.322], [4.577, 1.623, 11.891], [6.258, 5.0, 4.961], [10.448, 4.388, 6.037], [1.646, 7.309, 4.896], [8.658, 2.282, 0.821], [8.673, 1.395, 8.927], [4.016, 4.903, 9.309], [9.452, 9.291, 2.201], [10.111, 9.467, 7.517], [3.074, 10.066, 4.406], [7.266, 1.954, 7.123], [2.954, 4.272, 0.461], [4.459, 11.797, 2.296], [5.159, 6.347, 1.36], [1.831, 8.152, 0.164], [0.603, 3.1, 4.332], [11.958, 7.245, 1.076], [11.343, 5.714, 3.539], [1.338, 11.282, 2.234], [5.932, 10.375, 4.565], [8.775, 1.704, 3.81], [8.192, 3.445, 5.418], [4.767, 10.49, 11.907], [7.308, 9.321, 7.07], [5.411, 6.816, 8.878], [2.462, 8.165, 7.837], [11.859, 1.667, 1.381], [7.754, 11.854, 2.5], [3.529, 9.157, 1.426], [8.211, 0.737, 11.102], [11.714, 11.222, 3.926], [5.746, 7.613, 6.693], [4.597, 7.647, 3.966], [4.368, 2.556, 9.008], [3.285, 4.966, 3.276], [9.908, 6.152, 1.891], [0.842, 9.751, 6.187], [11.141, 12.052, 6.683], [8.07, 11.683, 7.578], [9.046, 6.899, 6.603], [4.497, 4.288, 6.183], [2.67, 2.044, 2.171]]}}, "structure_relaxed_by_dft": {"cubic_cell_side_angstrom": 12.054, "positions_angstrom": {"C": [[1.854, 3.599, 3.0], [1.615, 6.793, 6.759], [3.046, 10.55, 2.616], [11.755, 5.514, 1.665], [4.672, 4.087, 4.209], [6.437, 9.52, 12.029], [9.587, 11.042, 6.633], [6.083, 10.897, 2.748], [10.363, 7.906, 1.424], [4.896, 8.006, 2.177], [4.162, 7.495, 7.563], [8.937, 10.925, 1.333], [11.438, 8.63, 6.517], [10.314, 9.831, 3.854], [6.177, 6.951, 4.86]], "H": [[5.843, 2.303, 0.201], [4.334, 10.458, 10.485], [8.752, 5.437, 1.319], [11.713, 12.01, 8.071], [1.294, 2.772, 5.634], [6.245, 1.777, 4.173], [10.938, 1.404, 6.269], [2.472, 7.006, 11.475], [2.192, 7.862, 9.278], [0.737, 10.527, 1.081], [4.069, 11.087, 8.267], [6.266, 5.671, 2.06], [3.052, 11.303, 5.238], [7.9, 6.007, 6.792], [5.621, 11.511, 5.464], [11.06, 3.395, 6.972], [1.385, 9.137, 11.222], [2.136, 11.269, 9.734], [11.851, 7.066, 8.782], [2.148, 0.346, 7.582], [3.261, 4.707, 11.067], [8.918, 9.699, 10.857], [10.554, 9.783, 8.898]], "N": [[8.346, 12.048, 4.153], [3.721, 5.327, 1.609], [0.015, 7.133, 4.233], [7.843, 8.563, 2.644], [4.594, 9.247, 4.718], [4.581, 0.017, 0.571], [1.912, 9.788, 7.543], [1.789, 9.045, 4.899], [9.197, 7.45, 4.94], [0.226, 11.254, 5.619], [10.491, 5.958, 6.848], [11.527, 4.412, 4.649], [3.968, 1.255, 3.064], [3.088, 6.622, 4.085], [7.884, 1.528, 2.296], [8.747, 8.391, 7.485], [4.372, 1.51, 10.24], [3.359, 2.599, 0.694], [1.404, 0.895, 1.81], [5.523, 6.583, 11.774], [7.469, 9.618, 5.164]], "Si": [[8.04, 10.546, 11.714], [3.187, 5.821, 7.264], [4.828, 2.195, 4.254], [10.794, 8.254, 4.781], [0.743, 4.02, 1.373], [11.881, 6.96, 7.297], [4.848, 2.042, 6.724], [6.017, 7.918, 11.0], [11.093, 1.451, 3.575], [9.002, 10.693, 4.931], [6.371, 9.161, 1.859], [10.049, 0.316, 0.432], [7.706, 8.007, 4.281], [2.588, 11.198, 8.325], [4.564, 1.635, 11.901], [6.257, 4.992, 4.943], [10.447, 4.383, 6.055], [1.666, 7.312, 4.9], [8.543, 2.263, 0.811], [8.673, 1.339, 8.963], [4.121, 4.856, 9.211], [9.469, 9.318, 2.192], [10.123, 9.473, 7.515], [3.081, 10.072, 4.412], [7.217, 1.967, 7.16], [2.92, 4.263, 0.459], [4.456, 11.792, 2.288], [5.139, 6.333, 1.334], [1.853, 8.137, 0.164], [0.598, 3.086, 4.345], [11.955, 7.255, 1.073], [11.347, 5.717, 3.54], [1.339, 11.259, 2.238], [5.935, 10.392, 4.554], [8.752, 1.704, 3.845], [8.19, 3.462, 5.455], [4.76, 10.486, 11.898], [7.301, 9.338, 7.066], [5.453, 6.806, 8.869], [2.479, 8.177, 7.859], [11.874, 1.664, 1.38], [7.732, 11.852, 2.514], [3.546, 9.145, 1.429], [8.076, 0.768, 11.107], [11.71, 11.212, 3.929], [5.766, 7.586, 6.698], [4.615, 7.642, 3.968], [4.555, 2.515, 8.989], [3.292, 4.949, 3.276], [9.896, 6.165, 1.907], [0.843, 9.753, 6.191], [11.152, 0.009, 6.698], [8.065, 11.699, 7.574], [9.051, 6.903, 6.601], [4.493, 4.269, 6.18], [2.663, 2.035, 2.178]]}}, "run_times": ["melt and quenches on learned NEPs in LAMMPS, and an anneal on PET-MAD-S 1.6, 6 runs (115 to 116 atoms): 4,613 to 6,545 s each on 4 vCPUs (AMD EPYC).", "r²SCAN+rVV10 relaxation in VASP, 6 runs (115 to 116 atoms): 504 to 2,557 s each on 16 vCPUs (AMD EPYC, Intel Xeon).", "r²SCAN response to a field in VASP, 2 runs (116 atoms): 2,012 to 2,351 s each on 16 vCPUs (AMD EPYC).", "r²SCAN response to a field in VASP (again, by damped steps, as the Born charges had missed their sum rule), 2 runs (116 atoms): 5,787 to 8,835 s each on 16 vCPUs (AMD EPYC).", "r²SCAN+rVV10 force constants in VASP, 2 runs (116 atoms): 823 to 1,240 s each on 16 vCPUs (AMD EPYC, Intel Xeon).", "r²SCAN+rVV10 elastic constants in VASP, 6 runs (115 to 116 atoms): 919 to 1,799 s each on 16 vCPUs (AMD EPYC, Intel Xeon).", "HSE06 levels in VASP, 4 runs (115 to 116 atoms): 157 to 860 s each on 16 vCPUs (AMD EPYC).", "r²SCAN optical spectrum in VASP, 4 runs (115 to 116 atoms): 518 to 929 s each on 16 vCPUs (AMD EPYC, Intel Xeon).", "r²SCAN response to a field in VASP, with no result, 2 runs: 70 to 203 s each on 16 vCPUs (AMD EPYC, Intel Xeon)."]}